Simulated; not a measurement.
{"formula": "Sc2C", "space_group": "P-3m1", "property": "Bader charges", "method": {"name": "r²SCAN, with Bader's analysis of the density", "program": "our DFT code", "known_error": "In our tests on over 100 crystals, our DFT code's and VASP's mean charges of an element differed by 0.01 e in the median, and by about 0.3 e at most, in perchlorates, where our DFT code's match a calculation with all the electrons."}, "notes": ["A Bader charge is not an oxidation state: in a salt it's usually smaller, and in an alloy it also counts how the atoms share the space.", "Our own script averages the atoms' charges, and gives any maximum of the density on a bond between two like atoms of a non-metal or metalloid to those atoms.", "Electrons between the atoms, as in an electride, count as an atom's unless the density has a maximum there.", "The remaining notes are on the crystal's structure and ground state.", "A real form can lie above another if it is made at high pressure or temperature. DFT can also misrank two forms, as r²SCAN puts rutile above anatase, and hcp Co above bcc."], "caution": "The crystal's structure or ground state is in some doubt; see the notes after the results.", "structure": {"cell": {"a": 3.338, "c": 5.611}, "sites": [["Sc", "2d", "1/3", "2/3", 0.2185], ["C", "1a", 0, 0, 0]], "relaxed_in": "r²SCAN", "starting_structure": "a calculated one from the Materials Project"}, "values": {"mean_charges_e": {"Sc": 1.17, "C": -2.35}, "mean_basin_volumes_Å3": {"Sc": 17.4, "C": 19.3}}, "ground_state": {"method": "r²SCAN", "program": "our DFT code", "energy_above_hull_meV_per_atom": 25, "magnetic_order": "antiferromagnetic"}, "notes_on_the_results": {"notes": ["The remaining notes are on the crystal's structure and ground state.", "The crystal lies 25 meV per atom above another structure of this formula, one built by analogy with a form of Lu₂C, in space group R-3m.", "Only some starts reach its moments, and DFT often gives such a metal moments that the real one lacks, so this one's may not be real."]}, "run_times": {"this_property": ["Our DFT code, r²SCAN single point with Bader charges (6 atoms, 972 k-points, spin-polarised): 23 s on 4 vCPUs (AMD EPYC)."]}}